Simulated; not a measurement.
{"formula": "SiC", "space_group": "F-43m", "property": "relaxed structure and ground state", "method": {"name": "r²SCAN", "program": "dft", "in_general": "The crystal is relaxed with density functional theory in a plane-wave PAW code, using r²SCAN, a meta-GGA functional, with spin. DFT starts from a learned potential's guess (PET-MAD or PET-OMat) where that lies near the starting structure, and from the starting structure too where the guess goes far. A few collinear magnetic orders are tried wherever a moment survives, and the relaxation keeps the starting symmetry unless such an order lowers it. All this is at 0 K, for perfectly ordered crystals, without zero-point energy, spin–orbit coupling, a Hubbard U or long-range dispersion forces."}, "values": {"volume_Å3_per_atom": 10.33, "density_g_per_cm3": 3.22, "formation_energy_eV_per_atom": -0.299, "cohesive_energy_eV_per_atom": 6.44, "band_gap_eV": 1.71, "least_direct_gap_eV": 5.05, "magnetic_order": "none"}, "structure": {"cell": {"a": 4.356}, "sites": [["Si", "4a", 0, 0, 0], ["C", "4c", 0.25, 0.25, 0.25]], "relaxed_in": "r²SCAN", "starting_structure": "a measured one from the Crystallography Open Database", "before_relaxation": {"space_group": "F-43m", "cell": {"a": 4.358}, "sites": [["Si", "4a", 0, 0, 0], ["C", "4c", 0.25, 0.25, 0.25]]}}, "measured": ["Measured at an unlisted temperature: a = 4.358 Å (Burdick and Owen, Journal of the American Chemical Society, 1918; COD 1011031). Cells that old were often given in kX units, and so may be 0.2% too short. The relaxed volume is 0.1% smaller."], "notes_on_the_results": {"notes": ["Relaxed SiC: space group F-43m, 2 atoms in the primitive cell, 10.33 Å³ per atom, 3.22 g/cm³", "Neighbours: Si has 4 C at 1.89 Å [SiC₄ tetrahedron]. C has 4 Si at 1.89 Å. The shortest Si–Si distance is 3.08 Å.", "Formation energy: −0.299 eV per atom, from Si (space group Fd-3m) and graphite (space group P6_3/mmc).", "Magnetism: no moments survive from a start with parallel spins.", "Band gap (r²SCAN): 1.71 eV, indirect, from Γ to X. The least direct gap is 5.05 eV, at X."]}, "run_times": {"this_calculation": ["r²SCAN single point, 2 runs (2 atoms): 1 s (12×12×12 k-mesh) and 2 s (432 k-points, spin-polarised) on 4 vCPUs.", "r²SCAN relaxation (2 atoms, 432 k-points, 4 steps): 1 s on 4 vCPUs (Intel Xeon 6975P-C).", "r²SCAN single point with band energies, 4 runs (2 atoms, 432 k-points): from 1 s (bands at 20 k-points) to 2 s (bands at 96 k-points) on 4 vCPUs (Intel Xeon), summing to 5 s.", "Together these used 36 vCPU-seconds."]}}